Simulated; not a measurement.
{"step": "AlH(N(CH3)3)* → Al(N(CH3)3)* + H*", "face": "Cu(111)", "about": "Part of a network of reactions for the thermal atomic layer deposition of Cu on itself. The slab was cut from the crystal at rev-vdW-DF2's lattice (a = 3.608 Å), and is 6.2 Å thick, with its lowest 50% of atoms held. In rev-vdW-DF2's tests of this slab with Cl, CO and an adatom, a finer k-mesh than the energies' moved an energy of adsorption by up to 0.02 eV (1.4%), a wider cell (where the site was the same) by 0.03 eV (2.2%), and more held layers by 0.04 eV (3.0%), where the percentages are of those energies' mean size.", "method": "Plane-wave PAW DFT in our DFT code. rev-vdW-DF2 made the structures and vibrations, from starts that learned potentials proposed, and r²SCAN+rVV10, optB88-vdW and RPBE are single points on those structures. optB88-vdW is close kin to rev-vdW-DF2, so their agreement shows little, and RPBE has no dispersion, so it binds large fragments too weakly. A star marks what is adsorbed. Each fragment is alone in its cell on a clean face, where a film that grows is crowded and rough. Energies are electronic, with no zero-point energy unless they say so. The slab is Cu64, with its lowest 32 atoms held, in a cell of 0.90 nm² by 25 Å, with a dipole correction. Its k-mesh is 2×2 shifted for structures and 4×4 shifted for energies, which are extrapolated from a Gaussian smearing of 0.2 eV. Each energy had a search for lower electronic states. rev-vdW-DF2's also tested for a magnet, and the other methods have spin only where it found one. Wavenumbers are with the slab held still, so by the reduced mass the stretch of a bond to one of its atoms is too low, by up to about half where that atom is much the lighter. Reactants and products are each at their lowest found, and apart, from runs that aren't among those timed here. Atoms count as bonded within 1.22 times the sum of their covalent radii plus 0.1 Å, and hollows of different stacking aren't told apart.", "search": "The learned potential PET-MAD began 18 scans and 40 guesses with the bonds half made, and refined the lowest, which it also tried at 24 other places. Another learned potential climbed from 32 copies of the lowest tops. DFT tried 4 of the lowest paths, and a lower one may exist. Moves between sites and conformers are taken to be faster than the step. One calculator jumped between all these structures, which is the likely cause of any warning on its trajectory's energy.", "known_errors": ["Against 15 barriers of small molecules on Ru, Rh, Ir and NiAl, derived from measurements (three are those of functionals that match molecular beams, one of them RPBE), the mean absolute error was 0.41 eV (46% of the mean size) in rev-vdW-DF2, 0.50 (55%) in r²SCAN+rVV10, 0.35 (39%) in optB88-vdW and 0.16 (18%) in RPBE. On average rev-vdW-DF2 put the 7 from the gas 0.56 eV (77%) too low, the 5 splittings on the surface 0.29 eV (31%) too low and the 3 recombinations 0.28 eV (22%) too high. In rev-vdW-DF2, 29 differences between them of over 0.2 eV (0.87 on average) were 58% off, and 86% had the right sign. So rev-vdW-DF2 missed our pass mark (0.2 eV and 25%, with differences under 50% off and 85% right in sign). RPBE met it. Trends between faces are barely tested. No measured case had a halogen, a precursor or a large ligand, or was on Mo or a silicide.", "In all 26 whole reactions that were checked against tabulated enthalpies (of metal halides, carbonyls and RuO₄), all four methods put the way from the gaseous precursor to the film too far uphill, by a mean 1.6 to 1.9 eV a molecule (47% to 57% of the mean size). Their spread doesn't show this error, and how it's shared among the steps is unknown.", "A random 162 steps were searched again on PET-MAD alone, about three times as hard and from another seed. In rev-vdW-DF2 its top was over 0.1 eV lower (about 14% of a typical barrier) in 24, and that much higher in 11. Only 10 of the lower ones were converged saddles that lead to the products, and those were at most 0.5 eV lower.", "As a test of the program alone, VASP made r²SCAN+rVV10 single points on the same structures for 1099 steps of smaller fragments without spin. Its barriers differed from our DFT code's by a mean 0.004 eV (0.6% of their mean size), and by at most 0.03."], "outcome": "The top is a saddle that was converged on DFT's forces, with a negative curvature along its mode. DFT relaxations from its two sides gave the structures before and after it. Those could stop at 0.05 eV/Å, so either may be a shelf and no true minimum.", "top_above_the_reactants_eV": {"rev-vdW-DF2": 0.3, "r²SCAN+rVV10": 0.18, "optB88-vdW": 0.39, "RPBE": 0.38, "range": "0.21 eV, 67% of their mean size (0.21 eV without RPBE)"}, "reaction_energy_eV": {"rev-vdW-DF2": 0.1, "r²SCAN+rVV10": -0.02, "optB88-vdW": 0.2, "RPBE": 0.14, "range": "0.22 eV, 191% of their mean size (0.22 eV without RPBE)", "signs": "too near zero to tell"}, "rates": {"about": "By transition-state theory, at kT/h over the highest in free energy of the top and the two sides, with no tunnelling, diffusion or count of equivalent paths. Where two fragments meet, a constant is per site, and is to be multiplied by both coverages. The adsorbate's atoms vibrate harmonically on a rigid slab, with imaginary modes and those under 50 cm⁻¹ raised to that, which understates the entropy of what is loosely bound.", "°C": [200, 300, 400], "forward": {"rev-vdW-DF2_zero_point_change_to_the_top_eV": -0.05, "rev-vdW-DF2_prefactor_over_the_top_at_300_°C_per_s": "4.2e+12", "log10_rate_constant_per_s": {"rev-vdW-DF2": [10.0, 10.5, 10.8], "r²SCAN+rVV10": [11.2, 11.5, 11.7], "optB88-vdW": [9.0, 9.7, 10.1], "RPBE": [9.1, 9.7, 10.2], "range": [2.2, 1.8, 1.6], "range_without_RPBE": [2.2, 1.8, 1.6]}}, "backward": {"rev-vdW-DF2_zero_point_change_to_the_top_eV": -0.04, "rev-vdW-DF2_prefactor_over_the_top_at_300_°C_per_s": "7.1e+12", "log10_rate_constant_per_s": {"rev-vdW-DF2": [11.2, 11.5, 11.8], "r²SCAN+rVV10": [11.2, 11.5, 11.7], "optB88-vdW": [11.3, 11.6, 11.8], "RPBE": [10.7, 11.1, 11.4], "range": [0.6, 0.5, 0.4], "range_without_RPBE": [0.1, 0.1, 0.1]}}}, "in_rev-vdW-DF2": {"apart": {"AlH(N(CH3)3)*": "Al to 3 Cu", "Al(N(CH3)3)*": "Al to 3 Cu", "H*": "H to 3 Cu"}, "along_the_path": {"before": {"eV_against_the_top_on_the_structures_mesh": -0.12, "parting_Al1–H15_Å": 1.74, "bonded": "Al to 3 Cu; H to 1 Cu"}, "top": {"eV_against_the_top_on_the_structures_mesh": 0.0, "parting_Al1–H15_Å": 1.89, "bonded": "Al to 3 Cu; H to 1 Cu"}, "after": {"eV_against_the_top_on_the_structures_mesh": -0.22, "parting_Al1–H15_Å": 3.88, "bonded": "Al to 3 Cu; H to 3 Cu"}}, "at_the_top": {"bonds_to_the_slab_Å": {"Al1–Cu(s)": [2.31, 2.35, 2.37], "H15–Cu(s)": [1.69]}, "own_bonds_Å": {"Al1–N6": 2.04, "C2–N6": 1.49, "N6–C7": 1.49, "N6–C11": 1.49, "Al1–H15": 1.89}, "bader_charge_e": 1.04, "bader_charges_e": {"Al1": 1.59, "C2": 0.27, "N6": -1.16, "C7": 0.28, "C11": 0.27}, "work_function_eV": {"clean": 5.02, "with_it": 2.59}, "d_band_centre_of_the_bonded_atoms_when_clean_eV": -2.44, "largest_move_of_a_slab_atom_Å": 0.23, "wavenumbers_cm-1": "179i 34 50 56 128 133 146 227 235 248 281 285 380 405 410 514 679 790 973 982 1036 1081 1081 1162 1217 1225 1226 1392 1393 1422 1428 1431 1433 1449 1454 1460 2922 2928 2932 3006 3008 3011 3034 3036 3038", "structure_Å": "Al1 0.00 0.00 1.68; C2 1.10 1.71 3.76; H3 1.13 2.06 4.80; H4 2.09 1.34 3.46; H5 0.81 2.53 3.09; N6 0.11 0.61 3.63; C7 0.50 -0.55 4.47; H8 -0.22 -1.36 4.34; H9 0.54 -0.25 5.53; H10 1.49 -0.90 4.15; C11 -1.24 1.10 4.02; H12 -1.98 0.29 3.89; H13 -1.23 1.43 5.07; H14 -1.52 1.93 3.36; H15 1.86 -0.22 1.39; Cu(s) -1.38 -1.00 0.04; Cu(s) 1.30 -1.05 0.02; Cu(s) -0.14 1.41 -0.14"}}, "run_times": ["a search for a fragment's poses with the learned potential PET-MAD (79 atoms): 726 s on 16 vCPUs (AMD EPYC).", "a search for a step's saddles with the learned potential PET-MAD (79 atoms): 1,479 s on 16 vCPUs (AMD EPYC).", "rev-vdW-DF2 search for a saddle and its ends in our DFT code, with the learned potential PET-MAD choosing the steps, 2 runs (79 atoms): 451 to 1,433 s each on 16 vCPUs (AMD EPYC, Intel Xeon).", "rev-vdW-DF2 relaxation of a slab in our DFT code (64 atoms): 33 s on 16 vCPUs (AMD EPYC).", "rev-vdW-DF2 single point on a slab in our DFT code, with a search for lower electronic states, 3 runs (64 to 79 atoms): 22 to 378 s each on 16 vCPUs (AMD EPYC).", "r²SCAN+rVV10 single point on a slab in our DFT code, with a search for lower electronic states, 2 runs (64 to 79 atoms): 210 to 821 s each on 16 vCPUs (AMD EPYC, Intel Xeon).", "optB88-vdW single point on a slab in our DFT code, with a search for lower electronic states, 2 runs (64 to 79 atoms): 73 to 93 s each on 16 vCPUs (AMD EPYC, Intel Xeon).", "RPBE single point on a slab in our DFT code, with a search for lower electronic states, 2 runs (64 to 79 atoms): 50 to 60 s each on 16 vCPUs (AMD EPYC).", "searches for saddles and their ends with a learned potential, and not DFT (79 atoms): 24 s on one shared H100.", "rev-vdW-DF2 force constants of an adsorbate by finite differences in our DFT code, 3 runs (79 atoms): 504 to 780 s each on 16 vCPUs (AMD EPYC, Intel Xeon)."]}